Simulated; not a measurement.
{"formula": "MgZn7Se8", "space_group": "F-43m", "property": "relaxed structure and formation energy", "method": {"name": "r²SCAN", "program": "dft", "known_error": "On compounds other than oxides and halides in our tests, it missed measured formation enthalpies by 0.06 eV per atom and volumes by 1.6% on average. Its competing phases and elements may have used one too. Put on one zero, their energies agreed within 0.13 meV per atom in nine of ten, but about one magnetic run in fifty ended in another state."}, "notes": ["A learned potential took the relaxation's first steps, and DFT finished it. No distortion of lower symmetry was looked for, except any that an order of spins or orbitals brings, so the crystal may be unstable against one.", "The hull is built from a list of measured and predicted phases of these elements, in the same method. Most of those were relaxed by a learned potential and then loosely by DFT, which in a few left the potential's cell as it was.", "A label such as Zn1 counts that element's sites, in the structure's order.", "The formation energy is relative to hcp Mg, hcp Zn and trigonal Se.", "Our list of phases has no other structure of this formula, so none was compared.", "The gap in r²SCAN is typically 20 to 30% too narrow, by our tests."], "caution": "Some of these results are doubtful; see the notes after them.", "structure": {"cell": {"a": 11.402}, "sites": [["Mg", "4a", 0, 0, 0], ["Zn", "4b", 0.5, 0.5, 0.5], ["Zn", "24g", 0, 0.25, 0.25], ["Se", "16e", 0.128, 0.128, 0.128], ["Se", "16e", 0.6251, 0.6251, 0.6251]], "relaxed_in": "r²SCAN", "before_relaxation": {"source": "an ordered model of a disordered alloy, made by putting other elements into a structure from the Materials Project or the Crystallography Open Database and relaxing it with the learned potential PET-OMat", "space_group": "F-43m", "cell": {"a": 11.542}, "sites": [["Mg", "4a", 0, 0, 0], ["Zn", "4b", 0.5, 0.5, 0.5], ["Zn", "24g", 0.0001, 0.25, 0.25], ["Se", "16e", 0.1277, 0.1277, 0.1277], ["Se", "16e", 0.625, 0.625, 0.625]]}}, "values": {"formation_energy_eV_per_atom": -0.92, "energy_above_hull_meV_per_atom": 9, "cohesive_energy_eV_per_atom": 2.93, "band_gap_eV": 1.95, "density_g_per_cm3": 4.99, "volume_Å3_per_atom": 23.16, "magnetic_order": "none", "dimensions_of_bonding": 3, "is_polar": false, "nearest_neighbours_Å": {"Zn–Se": 2.45, "Mg–Se": 2.53}, "neighbours": {"Mg": "4 Se at 2.53 Å [MgSe₄ tetrahedron]", "Zn1": "4 Se at 2.47 Å [ZnSe₄ tetrahedron]", "Zn2": "4 Se (2 at 2.45 and 2 at 2.47 Å) [ZnSe₄ tetrahedron]", "Se1": "3 Zn at 2.45 Å and 1 Mg at 2.53 Å", "Se2": "4 Zn at 2.47 Å"}, "lowest_mixture_of_other_formulas": [{"formula": "ZnSe", "space_group": "F-43m", "share_of_atoms": 0.875, "formation_energy_eV_per_atom": -0.851, "structure_is_from": "the Materials Project"}, {"formula": "MgSe", "space_group": "P6_3mc", "share_of_atoms": 0.125, "formation_energy_eV_per_atom": -1.473, "structure_is_from": "the Materials Project"}], "energy_above_that_mixture_meV_per_atom": 9}, "notes_on_the_results": {"notes": ["Through its 4 Se, Mg shares corners with 12 Zn. Through its 4 Se, Zn1 shares corners with 12 Zn (Zn–Se–Zn 109°). Through its 4 Se, Zn2 shares corners with 2 Mg and 10 Zn (Zn–Se–Zn 109 to 111°).", "The MgSe in the mixture lies 11 meV per atom below a measured form, which is in space group Fm-3m (COD 9008673).", "No moments survive from a start with parallel spins.", "Whether the band gap is direct is left open, since the calculated cell is nearly 8 copies of a smaller one, whose bands it folds together."]}, "run_times": {"relaxation_and_ground_state": ["The learned potential PET-MAD, first guess at the structure, which DFT may not use (16 atoms): 9 s on 4 vCPUs (Intel Xeon).", "r²SCAN single point, 2 runs (16 atoms): 14 s (3×3×3 k-mesh, spin-polarised) and 20 s (5×5×5 k-mesh) on 4 vCPUs.", "r²SCAN relaxation (16 atoms, 3×3×3 k-mesh, 3 steps): 25 s on 4 vCPUs (Intel Xeon Platinum 8259CL).", "r²SCAN single point with band energies, 2 runs (16 atoms, 3×3×3 k-mesh): 11 s (bands at 2 k-points) and 21 s (bands at 22 k-points) on 4 vCPUs (AMD EPYC).", "Together these used 6.7 vCPU-minutes."]}}